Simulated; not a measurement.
{"formula": "Cu3GeCl2F6", "space_group": "C2/m", "property": "Bader charges", "method": {"name": "r²SCAN+U (U = 3 eV on Cu), with Bader's analysis of the density", "program": "our DFT code", "known_error": "In our tests on over 100 crystals, our DFT code's and VASP's mean charges of an element differed by 0.01 e in the median, and by about 0.3 e at most, in perchlorates, where our DFT code's match a calculation with all the electrons."}, "notes": ["Sites are numbered by element in the order of the structure's list, and are given only where an element's atoms differ by 0.05 e or more.", "A Bader charge is not an oxidation state: in a salt it's usually smaller, and in an alloy it also counts how the atoms share the space.", "Our own script averages the atoms' charges, and gives any maximum of the density on a bond between two like atoms of a non-metal or metalloid to those atoms.", "Electrons between the atoms, as in an electride, count as an atom's unless the density has a maximum there.", "The remaining notes are on the crystal's structure and ground state.", "r²SCAN+U can choose the wrong magnetic order, or give one to a crystal that really has none."], "caution": "The crystal's structure or ground state is in some doubt; see the notes after the results.", "structure": {"cell": {"a": 12.076, "b": 5.996, "c": 4.631, "beta": 92.21}, "sites": [["Cu", "2a", 0, 0, 0], ["Cu", "4f", 0.25, 0.25, 0.5], ["Ge", "2d", 0, 0.5, 0.5], ["Cl", "4i", 0.1806, 0, 0.1837], ["F", "4i", 0.3732, 0, 0.6929], ["F", "8j", 0.0578, 0.2831, 0.7327]], "relaxed_in": "r²SCAN+U (U = 3 eV on Cu)", "starting_structure": "a calculated one from the Alexandria database"}, "values": {"mean_charges_e": {"Cu": 0.93, "Ge": 2.79, "Cl": -0.53, "F": -0.75}, "charges_of_unlike_sites_e": {"Cu1": 1.11, "Cu2": 0.84}, "mean_basin_volumes_Å3": {"Cu": 12.2, "Ge": 5.5, "Cl": 23.9, "F": 12.9}}, "ground_state": {"method": "r²SCAN+U", "program": "our DFT code", "energy_above_hull_meV_per_atom": 67, "magnetic_order": "ferromagnetic"}, "repeats": [{"of": "Bader's analysis", "report": ["The program critic2 divided VASP's r²SCAN+U density of our DFT code's structure among the atoms by Bader's method.", "VASP can't search for the lowest filling of the d orbitals, so it was started from the one that our DFT code found, and kept that.", "Bader charges, in e, as each element's mean: Cu +0.93, Ge +2.79, Cl −0.53 and F −0.75.", "Where an element's atoms differ, their charges by site are: Cu1 +1.12 and Cu2 +0.83."]}], "notes_on_the_results": {"notes": ["The remaining notes are on the crystal's structure and ground state.", "The crystal comes out as a metal with its U, which suits insulators: a U favours moments, and an order of charges or orbitals that would open a gap can be missed."]}, "run_times": {"this_property": ["Our DFT code, r²SCAN+U single point with Bader charges (12 atoms, 576 k-points, spin-polarised): 2.5 min on 16 vCPUs (Intel Xeon)."]}}